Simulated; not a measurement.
{"formula": "HfNi2Si2", "space_group": "I4/mmm", "property": "band gap", "method": {"name": "HSE06, without phonons or spin–orbit coupling", "program": "dft", "known_error": "In our tests HSE06 closed several narrow gaps, of up to 0.3 eV, and an optical one of 0.75 eV. A zero can also be false where the real crystal has a lower symmetry."}, "values": {"band_gap_eV": 0.0}, "structure": {"cell": {"a": 3.727, "c": 9.607}, "sites": [["Hf", "2a", 0, 0, 0], ["Ni", "4d", 0, 0.5, 0.25], ["Si", "4e", 0, 0, 0.3802]], "relaxed_in": "r²SCAN", "starting_structure": "a calculated one from the Materials Project"}, "ground_state": {"method": "r²SCAN", "program": "dft", "energy_above_hull_meV_per_atom": 0, "band_gap_eV": 0.0, "band_gap_with_spin_orbit_eV": 0.0, "magnetic_order": "none"}, "run_times": {"this_property": ["HSE06 single point with band energies (5 atoms, 243 k-points, bands at 11 k-points): 2.0 min on 16 vCPUs (AMD EPYC)."]}}